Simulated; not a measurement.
{"conductor": "AuAl2 (fluorite)", "space_group": "Fm-3m (225)", "shape": "a free-standing (110) film", "atoms_in_the_bare_cut's_repeat": "Al22Au11", "nominal_thickness_nm_at_r²SCAN's_lattice": 2.34, "series": ["The (110) films of AuAl2 (fluorite)"], "about": "The ballistic conductance counts the channels that are open along the current, with the atoms at rest. It's the most that this perfect periodic structure could pass, with ideal contacts, and isn't a resistivity: a real line conducts far less once it's longer than a mean free path, and roughness can scatter its surface's states most.", "method": "Plane-wave PAW DFT in VASP, in r²SCAN, PBEsol, RPBE and PBEsol+SOC, at 450 eV, with the datasets Al and Au, about 15 Å of vacuum and no dipole correction. The structure is r²SCAN's, and in PBEsol and RPBE it's scaled evenly to that method's own bulk volume, without being relaxed again. PBEsol+SOC adds spin–orbit coupling to PBEsol's converged potential, without further self-consistency. The self-consistent run, which gives the work function, has a Gaussian smearing of 0.06 eV, and k-points that span 60 Å or more. In its fixed potential we took the bands and their slopes at 88 k-points in r²SCAN. Our own script then continued each level linearly across its cell of that mesh, found the chemical potential at 300 K, and averaged the number of open channels over the electrons' energies. The bulk's values are calculated likewise, along the same direction. The nominal thickness is that of a layer that holds the conductor's atoms at the bulk's mean volume for an atom. The excess energy is at 0 K, over as much of the bulk crystal as its atoms make. 1 fΩ m² is 10⁻¹⁵ Ω m², and one quantum is 77.5 µS.", "structure_found_by": "It's a flat cut through the crystal. It keeps r²SCAN's bulk lattice along its plane, in the shortest repeat. PBEsol relaxed all its atoms, both as cut and from a shaken start with no symmetry. The shaken one ended no lower, to within 10 meV, so r²SCAN then relaxed the other. Longer repeats and other packings weren't searched, so it needn't be the lowest form, and a real film might reconstruct or break up. r²SCAN's relaxation has 0.1 eV of smearing, and k-points that span 40 Å or more. With those it also tried a start with parallel moments and one with mixed signs. No moment of 0.1 μB stayed that lowers the cell by 3 meV, so the final runs start with no spin.", "tests": "Our sums gave free electrons' exact conductance within 1% in one, two and three dimensions, but they can miscount at a node or a small gap, usually upwards, unless the mesh there is very fine. Several metals' bulk conductances are within about 1% of those that a second code, our DFT code, gave by another method, and CoSi's and CuAl2's within 3%. A finer mesh moved most tested bulks' by at most about 1%. In seven films, of Cu, Ru, Mo, NiAl, MoP, CoSi and NbAs, a cutoff of 600 eV, 5 Å more vacuum, denser k-points or a finer mesh for the bands moved r²SCAN's conductance by at most 1.1%, its excess energy by 0.4% and its work function by 0.03 eV (0.7%). ", "lab_check": "The conductance hasn't been checked against measurements. The work functions missed our check, on 24 clean faces of ten elements, in films of 1.5 nm or more, against Derry, Kern and Worth's recommended values (as arXiv:1902.07811 quotes them). On average r²SCAN's were 0.28 eV (5.9%) off, PBEsol's 0.20 eV (4.2%) and RPBE's 0.41 eV (8.7%), mostly too low, where our mark was 5%. Their changes between faces were 38 to 43% off, against a mark of 35%, though about 89% had the right sign.", "results": {"r²SCAN": {"ballistic_conductance_along": {"[1-10]": {"in_quanta_of_2e2_over_h_per_nm_of_width": 18.8, "per_area_of_the_cross_section_per_fOhm_m2": 0.625, "the_bulk's_per_fOhm_m2": 0.712, "over_the_bulk's": 0.878, "quanta_with_the_chemical_potential_shifted_by_eV": {"-0.2": 20.0, "-0.1": 19.6, "+0.1": 19.0, "+0.2": 18.9}, "conductivity_over_the_bulk's_if_all_states_had_one_lifetime": 0.773}, "[001]": {"in_quanta_of_2e2_over_h_per_nm_of_width": 16.1, "per_area_of_the_cross_section_per_fOhm_m2": 0.536, "the_bulk's_per_fOhm_m2": 0.734, "over_the_bulk's": 0.73, "quanta_with_the_chemical_potential_shifted_by_eV": {"-0.2": 19.3, "-0.1": 18.6, "+0.1": 16.2, "+0.2": 16.6}, "conductivity_over_the_bulk's_if_all_states_had_one_lifetime": 0.498}}, "density_of_states_at_the_chemical_potential_per_eV_and_atom_of_the_conductor": 0.309, "the_bulk's_density_of_states": 0.292, "work_function_eV": 4.63, "excess_energy_eV_per_atom": 0.129, "excess_energy_per_nominal_surface_J_m2": 1.33}, "PBEsol": {"lengths_scaled_by": 0.9993, "ballistic_conductance_along": {"[1-10]": {"in_quanta_of_2e2_over_h_per_nm_of_width": 19.0, "per_area_of_the_cross_section_per_fOhm_m2": 0.63, "the_bulk's_per_fOhm_m2": 0.717, "over_the_bulk's": 0.878, "quanta_with_the_chemical_potential_shifted_by_eV": {"-0.2": 19.9, "-0.1": 19.8, "+0.1": 19.5, "+0.2": 19.1}, "conductivity_over_the_bulk's_if_all_states_had_one_lifetime": 0.767}, "[001]": {"in_quanta_of_2e2_over_h_per_nm_of_width": 16.6, "per_area_of_the_cross_section_per_fOhm_m2": 0.552, "the_bulk's_per_fOhm_m2": 0.742, "over_the_bulk's": 0.744, "quanta_with_the_chemical_potential_shifted_by_eV": {"-0.2": 19.5, "-0.1": 19.2, "+0.1": 16.7, "+0.2": 17.2}, "conductivity_over_the_bulk's_if_all_states_had_one_lifetime": 0.513}}, "density_of_states_at_the_chemical_potential_per_eV_and_atom_of_the_conductor": 0.314, "the_bulk's_density_of_states": 0.302, "work_function_eV": 4.61, "excess_energy_eV_per_atom": 0.129, "excess_energy_per_nominal_surface_J_m2": 1.34}, "RPBE": {"lengths_scaled_by": 1.015, "ballistic_conductance_along": {"[1-10]": {"in_quanta_of_2e2_over_h_per_nm_of_width": 18.6, "per_area_of_the_cross_section_per_fOhm_m2": 0.608, "the_bulk's_per_fOhm_m2": 0.698, "over_the_bulk's": 0.87, "quanta_with_the_chemical_potential_shifted_by_eV": {"-0.2": 19.6, "-0.1": 19.4, "+0.1": 18.9, "+0.2": 18.5}, "conductivity_over_the_bulk's_if_all_states_had_one_lifetime": 0.75}, "[001]": {"in_quanta_of_2e2_over_h_per_nm_of_width": 17.1, "per_area_of_the_cross_section_per_fOhm_m2": 0.558, "the_bulk's_per_fOhm_m2": 0.727, "over_the_bulk's": 0.768, "quanta_with_the_chemical_potential_shifted_by_eV": {"-0.2": 19.4, "-0.1": 19.0, "+0.1": 17.2, "+0.2": 17.4}, "conductivity_over_the_bulk's_if_all_states_had_one_lifetime": 0.544}}, "density_of_states_at_the_chemical_potential_per_eV_and_atom_of_the_conductor": 0.322, "the_bulk's_density_of_states": 0.309, "work_function_eV": 4.43, "excess_energy_eV_per_atom": 0.102, "excess_energy_per_nominal_surface_J_m2": 1.02}, "PBEsol+SOC": {"lengths_scaled_by": 0.9993, "ballistic_conductance_along": {"[1-10]": {"in_quanta_of_2e2_over_h_per_nm_of_width": 17.8, "per_area_of_the_cross_section_per_fOhm_m2": 0.592, "the_bulk's_per_fOhm_m2": 0.666, "over_the_bulk's": 0.889, "quanta_with_the_chemical_potential_shifted_by_eV": {"-0.2": 19.0, "-0.1": 18.4, "+0.1": 17.3, "+0.2": 16.9}, "conductivity_over_the_bulk's_if_all_states_had_one_lifetime": 0.73}, "[001]": {"in_quanta_of_2e2_over_h_per_nm_of_width": 13.3, "per_area_of_the_cross_section_per_fOhm_m2": 0.441, "the_bulk's_per_fOhm_m2": 0.661, "over_the_bulk's": 0.667, "quanta_with_the_chemical_potential_shifted_by_eV": {"-0.2": 16.6, "-0.1": 14.7, "+0.1": 13.3, "+0.2": 14.0}, "conductivity_over_the_bulk's_if_all_states_had_one_lifetime": 0.384}}, "density_of_states_at_the_chemical_potential_per_eV_and_atom_of_the_conductor": 0.326, "the_bulk's_density_of_states": 0.302}}, "agreement_on_the_conductance_per_area": {"[1-10]": {"range_across_methods_as_percent_of_their_mean": 6, "it_is": "below the bulk's in every method"}, "[001]": {"range_across_methods_as_percent_of_their_mean": 23, "it_is": "below the bulk's in every method"}}, "inside_the_film": {"about": "In r²SCAN. The shares of the conductance along [1-10] weigh each state by its projections on the atoms' spheres, which favour d orbitals.", "layers": 11, "spacings_of_the_top_layers_in_the_bulk_and_here_A": [[2.123, 2.106], [2.123, 2.122], [2.123, 2.119]], "percent_of_the_conductance_by_layer_from_the_top": [["Al2Au", 11.4], ["Al2Au", 8.9], ["Al2Au", 8.8], ["Al2Au", 8.2], ["Al2Au", 8.4], ["Al2Au", 8.5], ["Al2Au", 8.4], ["Al2Au", 8.2], ["Al2Au", 8.8], ["Al2Au", 8.9], ["Al2Au", 11.4]]}, "structure_in_r²SCAN": {"repeat_A": [[4.2457, 0.0, 0.0], [0.0, 6.0043, 0.0]], "currents'_directions": {"[1-10]": [1.0, 0.0, 0.0], "[001]": [0.0, 1.0, 0.0]}, "atoms_A": [["Au", 2.123, 3.002, 7.528], ["Al", 0.0, 4.493, 7.488], ["Al", 0.0, 1.511, 7.488], ["Au", 0.0, 6.004, 9.618], ["Al", 2.123, 1.49, 9.602], ["Al", 2.123, 4.515, 9.602], ["Au", 2.123, 3.002, 11.717], ["Al", 0.0, 4.489, 11.736], ["Al", 0.0, 1.516, 11.736], ["Au", 0.0, 6.004, 13.843], ["Al", 2.123, 1.506, 13.851], ["Al", 2.123, 4.499, 13.851], ["Au", 2.123, 3.002, 15.975], ["Al", 0.0, 4.505, 15.975], ["Al", 0.0, 1.5, 15.975], ["Au", 0.0, 6.004, 18.1], ["Al", 2.123, 1.499, 18.1], ["Al", 2.123, 4.505, 18.1], ["Au", 2.123, 3.002, 20.225], ["Al", 0.0, 4.505, 20.225], ["Al", 0.0, 1.5, 20.225], ["Au", 0.0, 6.004, 22.357], ["Al", 2.123, 1.506, 22.349], ["Al", 2.123, 4.499, 22.349], ["Au", 2.123, 3.002, 24.483], ["Al", 0.0, 4.489, 24.464], ["Al", 0.0, 1.516, 24.464], ["Au", 0.0, 6.004, 26.582], ["Al", 2.123, 1.49, 26.598], ["Al", 2.123, 4.515, 26.598], ["Au", 2.123, 3.002, 28.672], ["Al", 0.0, 4.493, 28.712], ["Al", 0.0, 1.511, 28.712]]}, "run_times": ["r²SCAN relaxation of a bulk crystal, in VASP, 2 runs (3 atoms): 28 to 55 s each on 16 vCPUs (AMD EPYC, Intel Xeon).", "r²SCAN bands of a bulk crystal, in VASP (3 atoms): 250 s on 32 vCPUs (AMD EPYC).", "PBEsol relaxation of a bulk crystal, in VASP, 2 runs (3 atoms): 12 to 22 s each on 16 vCPUs (AMD EPYC, Intel Xeon).", "PBEsol bands of a bulk crystal, in VASP (3 atoms): 193 s on 32 vCPUs (AMD EPYC).", "RPBE relaxation of a bulk crystal, in VASP, 2 runs (3 atoms): 10 to 20 s each on 16 vCPUs (Intel Xeon).", "RPBE bands of a bulk crystal, in VASP (3 atoms): 157 s on 32 vCPUs (AMD EPYC).", "PBEsol bands with spin–orbit coupling of a bulk crystal, in VASP (3 atoms): 761 s on 32 vCPUs (Intel Xeon).", "PBEsol relaxation of a film, in VASP, 2 runs (33 atoms): 331 to 889 s each on 32 vCPUs (AMD EPYC).", "r²SCAN relaxation of a film, in VASP (33 atoms): 715 s on 32 vCPUs (Intel Xeon).", "r²SCAN single point of a film, in VASP, 2 runs (33 atoms): 989 to 1,983 s each on 32 vCPUs (AMD EPYC, Intel Xeon).", "r²SCAN bands of a film, in VASP (33 atoms): 4,771 s on 32 vCPUs (AMD EPYC).", "r²SCAN single point of a bulk crystal, in VASP (3 atoms): 153 s on 16 vCPUs (AMD EPYC).", "PBEsol bands of a film, in VASP (33 atoms): 1,751 s on 32 vCPUs (Intel Xeon).", "PBEsol single point of a bulk crystal, in VASP (3 atoms): 56 s on 16 vCPUs (AMD EPYC).", "RPBE bands of a film, in VASP (33 atoms): 1,777 s on 32 vCPUs (AMD EPYC).", "RPBE single point of a bulk crystal, in VASP (3 atoms): 65 s on 16 vCPUs (AMD EPYC).", "PBEsol bands with spin–orbit coupling of a film, in VASP (33 atoms): 4,115 s on 32 vCPUs (Intel Xeon)."]}